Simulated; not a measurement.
{"formula": "Cs2K2IrO6", "space_group": "C2/m", "property": "refractive index and optical absorption", "method": {"name": "r²SCAN by independent particles, moved to HSE06's gap, without excitons, local fields, phonons or spin–orbit coupling", "program": "dft", "known_error": "We have no test on magnets, and in our tests on 54 other crystals with direct gaps over 1.2 eV, it missed the refractive index measured below the gap by 3% on average."}, "notes": ["Spin–orbit coupling, which is left out, may change the gap and this spectrum.", "The onsets share the error of HSE06's gap. In our one test on a magnet of a 4d or 5d metal HSE06's gap was about 2 eV wider than the measured one, and in 44 magnetic insulators of 3d metals it missed by 0.7 eV on average.", "The remaining notes are on the crystal's structure and ground state.", "The magnetic orders were compared without spin–orbit coupling, which is strong on Ir, and can change which is lowest.", "r²SCAN can choose the wrong magnetic order, or give one to a crystal that really has none."], "caution": "Some of these results are doubtful; see the notes after them.", "structure": {"cell": {"a": 6.585, "b": 10.599, "c": 6.755, "beta": 107.66}, "sites": [["Cs", "4g", 0, 0.1791, 0], ["K", "4h", 0, 0.3441, 0.5], ["Ir", "2c", 0, 0, 0.5], ["O", "4i", 0.1735, 0, 0.3265], ["O", "8j", 0.1736, 0.126, 0.666]], "relaxed_in": "r²SCAN", "starting_structure": "a calculated one from the Alexandria database"}, "values": {"refractive_index_at_long_wavelengths": 2.43, "electronic_permittivity": 5.92, "refractive_index_at_589_nm": 2.06, "refractive_index_at_589_nm_by_polarisation": {"along b": 1.7, "at 10° from a": 1.97, "nearly perpendicular to the ab plane": 2.44}, "birefringence_at_long_wavelengths": 0.384, "birefringence_at_589_nm": 0.742, "abbe_number": null, "onset_of_direct_absorption_at_1_per_μm_eV": 1.43, "onset_above_band_gap_eV": 0.02, "onset_of_direct_absorption_at_10_per_μm_eV": 1.45, "direct_absorption_at_589_nm_per_μm": 0.7, "efficiency_of_an_ideal_solar_cell_0.5_μm_thick_by_direct_absorption_percent": 25.9}, "ground_state": {"method": "r²SCAN", "program": "dft", "energy_above_hull_meV_per_atom": 82, "magnetic_order": "antiferromagnetic", "kind_of_order_is_decided_in_this_method": false}, "notes_on_the_results": {"notes": ["Every transition is moved up by 1.27 eV, which makes the least direct gap 1.43 eV, as in HSE06. That is also its band gap, to within 0.02 eV.", "The transition across r²SCAN's least direct gap is weak: its Kane energy 2|p|²/m is 0.02 eV, as a mean over polarisations. The first transition at that point whose mean Kane energy is 1 eV or more lies 2.10 eV higher. But absorption is strong just above that gap, so the transition across the least direct gap doesn't describe the edge.", "The polarisations' onsets lie close together: their spread, from where one reaches 1 per μm to where all do, is 0.04 eV.", "Up to 8 eV, the mean ε₂, smoothed by 0.1 eV, has peaks of 11 at 1.5 eV, 11 at 3.5 eV and 2.6 at 4.9 eV.", "Light of 589 nm lies above the direct gap, so the index there is the real part of a complex one, which we haven't tested and which can change fast with the wavelength. The mean index rises by 1.1619 from 656 to 486 nm, for an Abbe number of 0.9, which doesn't count, since the crystal absorbs at or near those wavelengths.", "Sunlight (AM1.5G) offers 32.3 mA/cm² above the band gap of 1.41 eV, of which a film 500 nm thick on a mirror, with no reflection at its front, absorbs 25.3. With only the radiative loss of a perfect absorber with that gap, a film's efficiency would be 25.9%. That is as uncertain as the absorption near the edge.", "The shift exceeds the gap that it corrects, so the strength of the absorption near the edge is uncertain. Where that absorption is strong, the index is uncertain too, even at long wavelengths. In a magnet one shift for all transitions is crude, and those within an ion's own shell, which colour many such crystals, are missing. If p, d or f levels of Ir form a band edge, spin–orbit coupling mixes them, which can brighten a weak or forbidden transition, though not one that parity forbids.", "HSE06 can hold up moments and open a false gap in a compound of a 4d or 5d metal that is really a metal, as many ruthenates and molybdates are.", "The remaining notes are on the crystal's structure and ground state.", "The magnetic order is undecided, since the lowest states are too close to rank with confidence.", "Without a U, the gap in r²SCAN of a compound with moments on an open d shell can be several times too narrow."]}, "run_times": {"this_property": ["HSE06 single point with band energies (22 atoms, 24 k-points, bands at 9 k-points, spin-polarised): 97 s on 16 vCPUs (Intel Xeon).", "r²SCAN single point with independent-particle optics (22 atoms, 256 k-points, 185 bands, k·p interpolation between the k-points, spin-polarised): 4.0 min on 16 vCPUs (Intel Xeon).", "r²SCAN single point with independent-particle optics (22 atoms, 256 k-points, 1 k-point for the optics, 37 empty bands, spin-polarised): 86 s on 16 vCPUs (Intel Xeon).", "Together these used 1.9 vCPU-hours."]}}